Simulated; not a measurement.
{"what": "Modifying a surface, as before an etch: added H, on bare Al(111)", "coverage": "3 H atoms in the cell, which is 3.6 per nm², or 1/4 for each (1×1) cell of the unreconstructed face", "series": "The coverage changes, through 1, 3, 4, 6, 9, 12, 18 and 24 in the cell.", "method": "Plane-wave PAW DFT in our DFT code, with a smooth cutoff centred on 570 eV, a shifted 4×4 mesh, a dipole correction, and Gaussian smearing of 0.2 eV, extrapolated to zero. Slabs and gases were relaxed in r²SCAN+rVV10. RPBE and rev-vdW-DF2 are single points on the r²SCAN+rVV10 structures and lattice, and of those only rev-vdW-DF2 has dispersion. The cell keeps the untreated lattice, so a modified layer can be strained. Energies have no zero-point, thermal or spin–orbit terms, and none is a barrier. Each slab's energy had a search for lower electronic states, spin-polarised ones included. Each gas is the lowest of a few shapes, in each functional's own lowest spin, which needn't be the measured ground state.", "starting_surface": "Al₆₀, over 82.7 Å². The slab was cut from the bulk crystal, with 5 atomic layers. The lowest 2 are held at the bulk's places.", "search": "Basin hopping with short anneals, on the learned potentials PET-MAD-XS and PET-MAD-S (1.6), which have no spin, tried 8,415 structures, with the added atoms on the surface, in its bonds and beneath it. The lowest structures at a lower coverage (repeated at other sites) and with other added elements were also tried here, first on a learned potential. The structure shown was missed by this coverage's own search, and made by repeating a lower coverage's changes at other sites. The surface's own atoms could move, but none was added or lost. A structure didn't count if a molecule had come off (but for a hydride that hydrogen bonds hold), if two like added atoms had bonded, if one lay among the held atoms, or if it stood over 6 Å above the starting top. DFT calculated 18 of them and relaxed 10, with PET-MAD-S choosing the optimiser's steps. DFT ranked them without spin, apart from the few that had a search for lower states. The lowest in this cell needn't be the real surface's form, nor one that it can reach.", "known_errors": "This kind's check against measurements passed for structures, and missed for energies and levels. In r²SCAN+rVV10, 25 bond lengths of adatoms on metals, Si and Ge were off by a mean 1.3% (0.03 Å), and the commonest site was right in all 30 layers, though for I on Ni(100) the lowest structure was a rebuilt one, and not the measured overlayer. It overbound H, O, Cl and I on metals by a mean 12% of the bond to the free atom (0.41 eV in 14 cases, against a mark of 8%), and by 28% in the four with a halogen. On those 14, rev-vdW-DF2 erred by 12% and RPBE by 5%. They take the lowest calculated coverage, which can be below the measured one. In r²SCAN+rVV10, eight changes of a work function, ionisation energy or electron affinity were off by a mean 38% (0.51 eV, against a mark of 25%), and 11 of 12 measured signs were right. The largest error was 87% (2.6 eV), for O on diamond, where the search found a rebuilt layer that the real surface needn't have. Against nine measured enthalpies of reactions among main-group gases, the bare electronic energies were off by a mean 2% (0.16 eV) in r²SCAN+rVV10, 8% in RPBE, 5% in rev-vdW-DF2 and 2% in HSE06. Against four of tungsten's fluorides, which also lack spin–orbit coupling, r²SCAN+rVV10 overbound by a mean 7% (0.9 eV). Removal energies haven't been checked against measurements, and aren't etch rates. They can jump by several eV between coverages, with how well the hole heals. Of about 1,600 whose remaining atoms another calculation also reached, a fifth were over 10% lower with the rest in its lowest known form. RPBE's removal energies can be far below the others'. In one test each on Si, TiN and HfO₂, relaxing the slabs in RPBE at its own volume raised them by 1, 5 and 19% (up to 0.65 eV), which closed under a fifth of that difference. A second search, twice as hard and from another seed, ended over 0.05 eV a cell above or below the first in 3 of 78 plain overlayers, and in 33 of 76 rebuilt layers. Those 33 differed by a median 3% of the mean reaction energy (0.04 eV), and four by over 10%. On the same structures and one k-point, VASP differed from our DFT code by a mean 0.7% in both 173 reaction energies (0.01 eV) and 100 removal energies (0.03 eV).", "lowest_structure_in_r²SCAN+rVV10": "The added atoms lie on the surface, and break none of its back bonds.", "reaction_energies_eV (negative is downhill)": [{"reaction": "1/2 H₂(g) → H(surface)", "mean_from_the_starting_surface": {"r²SCAN+rVV10": 0.21, "RPBE": 0.38, "rev-vdW-DF2": 0.27}, "methods_on_its_sign": "they agree", "mean_from_1_to_3_in_the_cell": {"r²SCAN+rVV10": 0.21, "RPBE": 0.4, "rev-vdW-DF2": 0.28}}, {"reaction": "H(g) → H(surface)", "mean_from_the_starting_surface": {"r²SCAN+rVV10": -2.13, "RPBE": -1.91, "rev-vdW-DF2": -2.16}, "methods_on_its_sign": "they agree"}], "taking_off_an_atom": {"about": "The energy to take one atom of the surface into the gas, alone or with ligands from within 5 Å. PET-MAD-S ranked up to 12 unlike atoms that have enough within that reach, mostly with only their own and the nearest others, and DFT relaxed what the easiest of those left behind. That had no further search, so each value is an upper bound on its reaction's energy in this cell. A lone atom was taken from a modified site. Bonds and moves are net changes, since a like atom can drop into the hole. Only these products were tried.", "from_this_surface": [{"leaves_as": "Al(g)", "its_unpaired_electrons_in_r²SCAN+rVV10": 1, "energy_eV": {"r²SCAN+rVV10": 4.06, "RPBE": 3.36, "rev-vdW-DF2": 3.47}, "methods_on_the_sign": "they agree", "bonds_cut": {"Al–Al": 9, "Al–H": 1}, "atoms_tried": 1, "largest_move_of_the_rest_Å": 0.26, "with_the_rest_in_its_lowest_known_form": {"about": "Another calculation reached a lower structure of the remaining atoms, by taking AlH off the surface with added H (4 in the cell). Getting there from this one may take several hops, which weren't calculated.", "energy_eV": {"r²SCAN+rVV10": 3.7, "RPBE": 3.01, "rev-vdW-DF2": 3.14}}}, {"leaves_as": "AlH₃(g)", "its_unpaired_electrons_in_r²SCAN+rVV10": 0, "energy_eV": {"r²SCAN+rVV10": 1.59, "RPBE": 0.72, "rev-vdW-DF2": 1.07}, "methods_on_the_sign": "they agree", "bonds_cut": {"Al–Al": 9, "Al–H": 8}, "its_ligands": "It had 1 of its 3 ligands, and took 2 from other atoms.", "atoms_tried": 2, "largest_move_of_the_rest_Å": 0.08}], "from_the_starting_surface": [{"leaves_as": "Al(g)", "its_unpaired_electrons_in_r²SCAN+rVV10": 1, "energy_eV": {"r²SCAN+rVV10": 4.39, "RPBE": 3.73, "rev-vdW-DF2": 3.83}, "methods_on_the_sign": "they agree", "bonds_cut": {"Al–Al": 9}, "atoms_tried": 1, "largest_move_of_the_rest_Å": 0.04}]}, "the_modified_layer": {"about": "All in r²SCAN+rVV10, as means over each group. For the surface's own atoms, two numbers are the values before and after the modification. Bonds are judged by distance. A back bond joins two of the starting surface's atoms, other than H and terminal groups, and counts as broken once it's 25% longer or another atom has gone into it. ICOHP (more negative for a stronger covalent bond, and not a bond energy) and the bond order ICOBI come from our DFT code's own, still provisional projection, and compare only between bonds of the same elements. Bader's charges are left out where their basins are in doubt. Löwdin's depend on the projection, and show only trends.", "added_atoms": [{"atoms": "3 H, bonded to 3 Al, in an fcc hollow", "height_over_those_Å": 0.91, "Bader_charge_e": -1.01, "Löwdin_charge_e": -0.1, "H–Al": {"length_Å": 1.903, "ICOHP_eV": -1.97, "ICOBI": 0.26}}], "lowest_and_highest_added_atom_over_the_starting_top_Å": [0.88, 0.88], "mean_distance_to_the_nearest_like_added_atom_Å": {"H": 5.64}, "the_surface's_atoms": [{"atoms": "9 Al, bonded to 1 H of the added atoms", "rise_Å": -0.03, "Bader_charge_e": [0.01, 0.37], "change_of_Löwdin_charge_e": 0.08, "back_bonds_an_atom": {"before": 9.0, "kept": 9.0}, "kept_back_bonds": {"to": "Al", "length_Å": [2.833, 2.826], "ICOHP_eV": [-1.97, -1.83], "ICOBI": [0.305, 0.275]}}], "broken_back_bonds_in_the_cell": 0}, "levels_eV": {"work_function_before_and_after": {"r²SCAN+rVV10": [4.19, 4.07], "RPBE": [4.02, 3.91], "rev-vdW-DF2": [4.24, 4.15]}, "its_change": {"r²SCAN+rVV10": -0.12, "RPBE": -0.11, "rev-vdW-DF2": -0.09}}, "other_structures": {"others_that_r²SCAN+rVV10_relaxed_to_within_0.01_to_0.2_eV_a_cell": 6, "some_with_other_sites_or_bonds (which needn't be the next lowest)": [{"r²SCAN+rVV10_energy_above_this_one_eV_a_cell": 0.06, "added_atoms": "2 H bonded to 3 Al, in an fcc hollow; 1 H bonded to 1 Al. Broken bonds of the surface's own: 0."}, {"r²SCAN+rVV10_energy_above_this_one_eV_a_cell": 0.14, "added_atoms": "2 H bonded to 2 Al; 1 H bonded to 1 Al. Broken bonds of the surface's own: 7. New ones: 1."}]}, "structure": {"about": "Relaxed in r²SCAN+rVV10, in Cartesian Å, and without its 36 deepest atoms.", "cell": [[9.77, 0.0, 0.0], [-4.885, 8.461, 0.0], [0.0, 0.0, 29.0]], "added": ["H -0.01 5.62 12.17", "H 4.87 2.80 12.17", "H 4.87 8.44 12.17"], "others": ["Al 1.62 2.81 11.27", "Al 1.62 8.45 11.27", "Al 6.51 5.63 11.27", "Al 1.66 5.63 11.27", "Al -0.84 7.08 11.27", "Al 4.04 4.26 11.27", "Al -3.22 8.45 11.27", "Al 6.55 2.81 11.27", "Al 8.93 1.44 11.26", "Al 4.04 7.00 11.26", "Al 4.04 1.36 11.26", "Al -0.84 4.18 11.26", "Al 0.80 4.23 8.96", "Al 3.26 2.81 8.96", "Al 5.69 7.05 8.96", "Al 5.69 1.41 8.96", "Al -1.62 5.63 8.96", "Al 3.26 8.45 8.96", "Al 0.80 7.03 8.96", "Al 0.80 1.39 8.96", "Al 5.69 4.21 8.96", "Al 3.25 5.63 8.90", "Al -1.63 8.45 8.90", "Al 8.13 2.81 8.90"]}, "run_times": ["r²SCAN+rVV10 relaxation of the starting surface in our DFT code, with other functionals' single points (60 atoms): 284 s on 16 vCPUs (AMD EPYC).", "r²SCAN+rVV10 relaxations of a gas in our DFT code, with other functionals' single points, 4 runs (1 to 4 atoms): 29 to 1,029 s each on 8 vCPUs (AMD EPYC).", "relaxations with the treatment undone, on the learned potential PET-MAD-S (1.6): 20 s on 32 vCPUs (Intel Xeon 6975P-C).", "r²SCAN+rVV10 relaxations of the surfaces that products leave behind, in our DFT code, with other functionals' single points, 2 runs (59 to 62 atoms): 225 to 680 s each on 32 vCPUs (Intel Xeon, Intel Xeon Platinum 8488C).", "basin hopping on the learned potentials PET-MAD-XS and PET-MAD-S (1.6), 2 runs (63 atoms): 614 to 922 s each on 16 vCPUs (Intel Xeon).", "r²SCAN+rVV10 relaxations of a coverage's candidates in our DFT code, with other functionals' single points, 3 runs (63 atoms): 329 to 788 s each on 32 vCPUs (AMD EPYC, AMD EPYC 9755, Intel Xeon Platinum 8488C).", "relaxations with a learned potential, and not DFT, 2 runs (63 atoms): 1 s each on one shared H100."]}